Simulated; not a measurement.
{"formula": "Cs2Tl4O7", "space_group": "P-31m", "property": "relaxed structure and formation energy", "method": {"name": "r²SCAN", "program": "our DFT code", "known_error": "On oxides and halides in our tests, it missed measured formation enthalpies by 0.07 eV per atom and volumes by 1% on average. Its competing phases and elements may have used any of our builds. Put on one zero, their energies agreed within 0.13 meV per atom in nine of ten, but about one magnetic run in fifty ended in another state."}, "notes": ["A learned potential took the relaxation's first steps, and DFT finished it. No distortion of lower symmetry was looked for, except any that an order of spins or orbitals brings, so the crystal may be unstable against one.", "The values with spin–orbit coupling rest on a further run, with no atom moved. All the others leave it out. In our tests on six compounds, our DFT code and VASP differed by 0.01 eV per atom on average in the coupling's effect on the formation energy.", "The hull is built from a list of measured and predicted phases of these elements, in the same method. Most of those were relaxed by a learned potential and then loosely by DFT, which in a few left the potential's cell as it was.", "Without spin–orbit coupling, which lowers free atoms of Tl, Pb, Bi and Po, the cohesive energy is too high.", "A label such as Tl1 counts that element's sites, in the structure's order.", "The formation energy is relative to bcc Cs, hcp Tl and O₂ molecules.", "Our list of phases has no other structure of this formula, so none was compared."], "caution": "Some of these results are doubtful; see the notes after them.", "structure": {"cell": {"a": 5.943, "c": 7.633}, "sites": [["Cs", "2c", "1/3", "2/3", 0], ["Tl", "2d", "1/3", "2/3", 0.5], ["Tl", "2e", 0, 0, 0.2809], ["O", "1a", 0, 0, 0], ["O", "6k", 0.3586, 0, 0.3344]], "relaxed_in": "r²SCAN", "before_relaxation": {"source": "a calculated one, made by putting other elements into a structure from the Materials Project or the Crystallography Open Database and relaxing it with the learned potential PET-OMat", "space_group": "P-31m", "cell": {"a": 6.028, "c": 7.744}, "sites": [["Cs", "2c", "1/3", "2/3", 0], ["Tl", "2d", "1/3", "2/3", 0.5], ["Tl", "2e", 0, 0, 0.2801], ["O", "1a", 0, 0, 0], ["O", "6k", 0.3589, 0, 0.3332]]}}, "values": {"formation_energy_eV_per_atom": -0.967, "energy_above_hull_meV_per_atom": 14, "cohesive_energy_eV_per_atom": 3.24, "band_gap_eV": 0.4, "gap_is_direct": false, "least_direct_gap_eV": 0.43, "density_g_per_cm3": 8.5, "volume_Å3_per_atom": 17.96, "magnetic_order": "none", "formation_energy_with_spin_orbit_eV_per_atom": -0.943, "band_gap_with_spin_orbit_eV": 0.34, "least_direct_gap_with_spin_orbit_eV": 0.38, "dimensions_of_bonding": 3, "is_polar": false, "nearest_neighbours_Å": {"Tl–O": 2.14, "Cs–O": 3.19}, "neighbours": {"Cs": "9 O (6 at 3.19 and 3 at 3.43 Å) and 3 Cs at 3.43 Å", "Tl1": "6 O at 2.29 Å [TlO₆ octahedron, angles 83 to 92°]", "Tl2": "4 O (1 at 2.14 and 3 at 2.17 Å) [TlO₄, with angles of 101 and 117°]", "O1": "2 Tl at 2.14 Å (180° apart) and 6 Cs at 3.43 Å", "O2": "3 Tl (1 at 2.17 and 2 at 2.29 Å) and 2 Cs at 3.19 Å"}, "shortest_distances_of_other_pairs_Å": {"Tl–Tl": 3.34, "Cs–Tl": 3.82}, "lowest_mixture_of_other_formulas": [{"formula": "CsTl3O5", "space_group": "Pnma", "share_of_atoms": 0.692, "formation_energy_eV_per_atom": -0.939, "structure_is_from": "the Materials Project"}, {"formula": "CsTlO2", "space_group": "C2/c", "share_of_atoms": 0.308, "formation_energy_eV_per_atom": -1.075, "structure_is_from": "OQMD"}], "energy_above_that_mixture_meV_per_atom": 14}, "notes_on_the_results": {"notes": ["With a gap as narrow as this crystal's, r²SCAN can put the wrong valley lowest, as it does in Ge.", "Through its 6 O, Tl1 shares edges with 3 Tl, and corners with 6 Tl (Tl–O–Tl 118°). Through its 4 O, Tl2 shares corners with 7 Tl (Tl–O–Tl 118 to 180°). That count leaves out Cs.", "No moments survive from a start with parallel spins.", "The band gap is indirect, from A to Γ. The least direct gap lies at Γ.", "Spin–orbit coupling changes the gap by at most a third, and on average narrows the direct gaps by under a third of the least one, so the bands are taken not to be inverted by it.", "In r²SCAN, a gap as narrow as this crystal's is often half the real one, or less."]}, "run_times": {"relaxation_and_ground_state": ["The learned potential PET-MAD, first guess at the structure, which DFT may not use (13 atoms): 11 s on 4 vCPUs (AMD EPYC).", "Our DFT code, r²SCAN single point, 3 runs (13 atoms): from 15 s (245 k-points) to 18 s (81 k-points) on 4 vCPUs (Intel Xeon), summing to 50 s.", "Our DFT code, r²SCAN relaxation (13 atoms, 81 k-points, 4 steps): 21 s on 4 vCPUs (Intel Xeon).", "Our DFT code, r²SCAN single point with band energies (13 atoms, 108 k-points, bands at 88 k-points): 12 s on 16 vCPUs (Intel Xeon).", "Our DFT code, r²SCAN single point with band energies (13 atoms, 108 k-points, bands at 12 k-points): 28 s on 4 vCPUs (Intel Xeon).", "Our DFT code, r²SCAN+SOC single point with band energies, 2 runs (13 atoms, 81 k-points): 8 s (bands at 8 k-points) and 21 s (with a search for the band edges over many further k-points) on 16 vCPUs (Intel Xeon).", "Together these used 18 vCPU-minutes."]}}